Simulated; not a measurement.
{"formula": "Ba2Ag3Zn2", "space_group": "Cmcm", "property": "optical response and colour of a metal", "method": {"name": "r²SCAN", "program": "dft", "known_error": "In our tests on 21 metals, its reflectance near 633 nm missed the measured one by 4 percentage points in the median, but by 19 to 28 in copper, TiN and AuAl₂, and in an earlier test by 38 in VN."}, "notes": ["The spectrum is that of independent particles, without local fields or spin–orbit coupling. The free electrons' damping isn't calculated, but taken as 0.1 eV. The transitions between bands are smeared by 0.1 eV, and their lifetimes, which would smooth peaks and dips, are left out.", "A reflectance is a flat surface's at normal incidence, and the colour is that of its mirror reflection in daylight. They and ε are means over polarisations. The film is free-standing and has that mean ε, and the sunlight is AM1.5G. The sphere is far smaller than the wavelength, and a value for a range is a mean over photon energy.", "r²SCAN puts the filled d bands of Ag too high, so any transitions from them begin too low, in a true metal by some tenths of an eV.", "The lowest plasmon is taken as the first energy at which ε₁ rises through zero with an ε₂ under 2, or under 5 if that zero is sharp. The strongest peak of energy loss can lie far higher."], "values": {"unscreened_plasma_energy_of_free_electrons_eV": 3.33, "least_unscreened_plasma_energy_over_polarisations_eV": 2.98, "polarisation_of_plasmon_and_onset": "along c", "lowest_plasmon_eV": 7.81, "interband_onset_eV": null, "reflectance_percent": {"450 nm": 56, "550 nm": 66, "633 nm": 66, "650 nm": 66}, "permittivity_at_633_nm": {"ε1": -10, "ε2": 13}, "interband_ε2": {"0.5 eV": 71, "0.75 eV": 49, "1 eV": 38, "1.25 eV": 27, "1.5 eV": 22, "2 eV": 12, "3 eV": 5.4, "5 eV": 3.2}, "plasmonic_quality_−ε1/ε2_at_633_nm": 0.77, "colour_CIELAB": {"L*": 85, "a*": -3, "b*": 8, "C*": 8}, "sunlight_absorbed_by_an_opaque_piece_percent": 34, "daylight_through_a_10_nm_film_percent": 37, "width_of_hyperbolic_range_eV": 0.0, "absorption_of_a_small_sphere_in_water_um2_per_um3": {"400 to 700 nm": 33, "700 to 1350 nm": 5.2}, "mean_interband_ε2_from_800_to_2500_nm": 39}, "structure": {"cell": {"a": 4.653, "b": 20.65, "c": 7.741}, "sites": [["Ba", "4c", 0, 0.0587, 0.25], ["Ba", "4c", 0, 0.8338, 0.25], ["Ag", "4c", 0, 0.2186, 0.25], ["Ag", "8f", 0, 0.4367, 0.069], ["Zn", "8f", 0, 0.3164, 0.5786]], "relaxed_in": "r²SCAN", "starting_structure": "a calculated one from the Alexandria database"}, "ground_state": {"method": "r²SCAN", "program": "dft", "energy_above_hull_meV_per_atom": 64, "magnetic_order": "none"}, "notes_on_the_results": {"notes": ["The free electrons' plasma energy is 3.33 eV (3.5 along a, 3.0 along b and 3.5 along c). The plasmon is given for light polarised along c, where the crystal conducts best. That polarisation's ε₁ first rises through zero at 5.02 eV, but with an ε₂ of 3.0 that is too damped to count as a plasmon. With such a loss a zero counts only if its width is under a fifth of its energy, and this one's width is 4.66 eV. The lowest zero that is sharp, or has little loss, is the plasmon at 7.81 eV. By axis, the lowest plasmons are: 7.87 eV (a zero at 4.80 eV is too damped) along a, 7.43 eV (a zero at 5.00 eV is too damped) along b and 7.81 eV (a zero at 5.02 eV is too damped) along c.", "Up to 8 eV, the mean ε₂ of the transitions between bands has a local peak of 4.2 at 5.8 eV. For light polarised along c, the ε₂ of the transitions between bands is already over 1 at 0.3 eV, the lowest energy that is looked at, so no onset is given. A clear window, in which it stays under 1 just above the plasmon, is looked for only where the plasmon lies under 5 eV.", "At 633 nm, depending on the polarisation, it reflects 64% along a, 71% along b and 64% along c, a contrast of 7 points.", "Between 0.5 and 5 eV, a small sphere of it in water absorbs with its most prominent peak at 4.20 eV, where its cross-section for each volume is 102 μm² per μm³ and ε is −2.2 + 3.1i for the polarisation that absorbs most. The sphere's plasmon needs ε₁ near −3.5 and a small ε₂.", "From 5.10 eV to 5.75 eV, ε₁ is negative for one polarisation and positive for another, and that is the widest of several such stretches. But to count as hyperbolic it has to be larger in size than ε₂ in both, and no such range is 0.05 eV wide. Within that stretch it comes nearest at 5.44 eV, where ε is 0.72 + 4.0i along a, −0.04 + 3.3i along b and −0.50 + 3.2i along c."]}, "run_times": {"this_property": ["r²SCAN single point with independent-particle optics (14 atoms, 200 k-points, 100-point k-mesh for the optics, 226 bands, k·p interpolation between the k-points): 54 s on 16 vCPUs (AMD EPYC)."]}}